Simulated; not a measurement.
{"formula": "La2YInC", "space_group": "P4/mmm", "property": "Bader charges", "method": {"name": "r²SCAN, with Bader's analysis of the density", "program": "our DFT code", "known_error": "In our tests on over 100 crystals, our DFT code's and VASP's mean charges of an element differed by 0.01 e in the median, and by about 0.3 e at most, in perchlorates, where our DFT code's match a calculation with all the electrons."}, "notes": ["A Bader charge is not an oxidation state: in a salt it's usually smaller, and in an alloy it also counts how the atoms share the space.", "Our own script averages the atoms' charges, and gives any maximum of the density on a bond between two like atoms of a non-metal or metalloid to those atoms.", "Electrons between the atoms, as in an electride, count as an atom's unless the density has a maximum there."], "structure": {"cell": {"a": 5.251, "c": 4.971}, "sites": [["La", "2e", 0, 0.5, 0.5], ["Y", "1a", 0, 0, 0], ["In", "1c", 0.5, 0.5, 0], ["C", "1b", 0, 0, 0.5]], "relaxed_in": "r²SCAN", "starting_structure": "a calculated one from the Alexandria database"}, "values": {"mean_charges_e": {"La": 1.35, "Y": 1.54, "In": -2.09, "C": -2.15}, "mean_basin_volumes_Å3": {"La": 25.0, "Y": 19.3, "In": 48.4, "C": 19.3}}, "ground_state": {"method": "r²SCAN", "program": "our DFT code", "energy_above_hull_meV_per_atom": 39, "magnetic_order": "none"}, "run_times": {"this_property": ["Our DFT code, r²SCAN single point with Bader charges (5 atoms, 640 k-points): 9 s on 4 vCPUs (AMD EPYC)."]}}